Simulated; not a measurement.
{"material": "AlN with Y on 33.3% of the cation sites, as a (0001) film at -1% biaxial strain", "series": ["AlN with 16 X on cation sites, in a cell of 48 formula units, as a film at -1% strain: the element X changes", "AlN with n Y on cation sites, in a cell of 48 formula units, as a film at -1% strain: the number n changes", "AlN with 16 Y on cation sites, in a cell of 48 formula units, as a film: the strain changes"], "method": "Plane-wave PAW DFT in our DFT code, with static nuclei, in a neutral periodic cell of 48 formula units, Al32Y16N48. Structures were searched with the learned potential PET-MAD, which also proposed the steps, and relaxed on r²SCAN+rVV10's forces at the k-point (¼, ¼, ¼). Values in r²SCAN, PBEsol and LDA are each relaxed again in that functional, on its own lattice, and HSE06's are single points on the r²SCAN+rVV10 structures. Energies, gaps and charges are taken on four k-points that include Γ, after a search for lower electronic states, which also tries spin in the main method, and in the others if the gap is narrow. A gap is between the last filled and the first empty level there, a defect's included. The smooth cutoff is centred at 570 eV, or 510 eV in HSE06. The film is a bulk cell with no surfaces, whose plane is held at this strain from the same composition's stress-free wurtzite phase (positive is tensile). Its height is free. The cations are in one fixed quasi-random arrangement. Coordinations are Hoppe's effective ones, with their weighted bond lengths. The layered structure is the wurtzite's own cell, relaxed with each column's mean buckling held at zero, so it needn't be a minimum. Two cells' levels are lined up by the mean electrostatic potential at their N atoms. There is no vibrational, surface or interface energy.", "known_errors": ["The checks against measurements give mean differences, for r²SCAN+rVV10 unless another method is named. Our marks were set beforehand. A value's is in brackets, and changes between compositions or stresses have to be within 50% of their size, with 80% going the right way.", "The lattice constant a, against AlScN and GaScN films: 0.8% off on 13 values (mark 1%); the changes are 31% off; 9 of 9 go the right way. This met our marks.", "The ratio c/a, against AlScN, AlBN, GaScN and ZnMgO films: 0.9% off on 20 values (mark 1.5%); the changes are 33% off; 12 of 12 go the right way. This met our marks.", "The HSE06 gap, against AlScN, AlBN, AlYN and ZnMgO films: 12% off on 13 values (mark 10%); the changes are 39% off; 7 of 8 go the right way. This missed our marks.", "The dopant's share past which rock salt is lower than wurtzite, against where it first appears in films: 33% off on 4 values (mark 25%). This missed our marks. It's 49% against 35 to 40% in AlScN, 37% against 58% in ZnMgO, and 19% against 30% in AlCrN.", "Other dopants weren't checked, nor the effects of vacancies or strain.", "VASP's r²SCAN+rVV10 differs by 1% on 7 energies (of 339 meV per formula unit on average).", "In undoped crystals, on 33 energies (of 350 meV per formula unit on average), the differences from the RPA are 3% for r²SCAN+rVV10, 5% for r²SCAN, 9% for PBEsol, 6% for LDA and 4% for HSE06.", "A doped cell's stress-free phases are searched twice, the second time harder. So a lower form may remain.", "Another quasi-random arrangement of the dopants changed 36 energies between phases by 5% on average, and 27 meV per formula unit at most."], "energy_over_the_wurtzite_phase_meV_per_formula_unit": {"layered hexagonal (held flat)": {"r²SCAN+rVV10": 388.5, "r²SCAN": 385.8, "PBEsol": 353.1, "LDA": 365.4, "HSE06": 378.3, "methods_agree_on_the_sign": "yes"}}, "lowest_of_these": {"r²SCAN+rVV10": "wurtzite", "r²SCAN": "wurtzite", "PBEsol": "wurtzite", "LDA": "wurtzite", "HSE06": "wurtzite"}, "changes": {"from": "AlN with Y on 33.3% of the cation sites, as a (0001) film at 0% biaxial strain", "the layered hexagonal (held flat) phase's energy over the wurtzite phase's, in meV per formula unit": {"r²SCAN+rVV10": 53.9, "r²SCAN": 50.9, "PBEsol": 56.3, "LDA": 59.2, "HSE06": 52.6, "methods_agree_on_the_sign": "yes"}, "the wurtzite phase's gap, in eV": {"r²SCAN+rVV10": 0.06, "r²SCAN": 0.06, "PBEsol": 0.04, "LDA": 0.1, "HSE06": 0.05, "methods_agree_on_the_sign": "yes"}, "the wurtzite phase's last filled and first empty levels, in eV": {"HSE06": [-0.02, 0.02]}}, "phases": {"wurtzite": {"search": "PET-MAD relaxed 17 starts, of which 17 kept this phase, and r²SCAN+rVV10 refined 1.", "r²SCAN+rVV10": {"a_A": 3.312, "c_A": 5.224, "c_over_a": 1.577, "mean_u": 0.388, "least_and_most_buckling_of_a_column_A": [0.29, 0.77], "volume_per_cation_site_A3": 24.82, "by_element": {"Al": {"coordination": 3.9, "bond_A": 1.915, "bader_charge_e": 2.48}, "Y": {"coordination": 4.0, "bond_A": 2.22, "bader_charge_e": 1.95}, "N": {"coordination": 3.4, "bond_A": 1.959, "bader_charge_e": -2.31}}, "mean_stress_in_the_plane_GPa": -2.6}, "r²SCAN": {"a_A": 3.317, "c_A": 5.236}, "PBEsol": {"a_A": 3.317, "c_A": 5.211}, "LDA": {"a_A": 3.291, "c_A": 5.167}, "gap_eV": {"r²SCAN+rVV10": 3.22, "r²SCAN": 3.25, "PBEsol": 2.72, "LDA": 2.78, "HSE06": 3.96}}, "layered hexagonal (held flat)": {"r²SCAN+rVV10": {"a_A": 3.312, "c_A": 5.037, "c_over_a": 1.521, "mean_u": 0.5, "least_and_most_buckling_of_a_column_A": [0.0, 0.0], "volume_per_cation_site_A3": 23.93, "by_element": {"Al": {"coordination": 3.4, "bond_A": 1.842, "bader_charge_e": 2.49}, "Y": {"coordination": 4.1, "bond_A": 2.184, "bader_charge_e": 1.95}, "N": {"coordination": 2.8, "bond_A": 1.878, "bader_charge_e": -2.31}}, "mean_stress_in_the_plane_GPa": -20.8}, "r²SCAN": {"a_A": 3.317, "c_A": 5.088}, "PBEsol": {"a_A": 3.317, "c_A": 4.946}, "LDA": {"a_A": 3.291, "c_A": 4.883}, "gap_eV": {"r²SCAN+rVV10": 2.3, "r²SCAN": 2.37, "PBEsol": 1.74, "LDA": 1.66, "HSE06": 2.98}, "last_filled_and_first_empty_levels'_shifts_from_the_wurtzite_phase_eV": {"HSE06": [0.61, -0.36]}}}, "r²SCAN+rVV10_structure_of_the_wurtzite_phase": {"cell_A": [[9.937, 0.0, 0.0], [0.0, 11.474, 0.0], [0.0, 0.0, 10.449]], "fractional_positions": {"Al": "0.9998 0.0166 0.9956; 0.1677 0.2412 0.9994; 0.9968 0.1561 0.2463; 0.9926 0.0131 0.5036; 0.1449 0.2568 0.5018; 0.9918 0.1716 0.7498; 0.1593 0.4119 0.7509; 0.9895 0.6753 0.2666; 0.1545 0.9308 0.2636; 0.9855 0.4952 0.5162; 0.9893 0.6702 0.7432; 0.1554 0.9212 0.7513; 0.3317 0.1691 0.2662; 0.5102 0.4051 0.2617; 0.5169 0.2487 0.4898; 0.3373 0.4939 0.0107; 0.5025 0.7440 0.9948; 0.5198 0.9216 0.2631; 0.5207 0.7501 0.5077; 0.5124 0.9075 0.7408; 0.8302 0.2444 0.9890; 0.6758 0.1570 0.2648; 0.6821 0.9956 0.5022; 0.8331 0.2479 0.5081; 0.6761 0.1605 0.7380; 0.8289 0.4113 0.7442; 0.6529 0.4971 0.9937; 0.8434 0.9223 0.2628; 0.6817 0.5020 0.5100; 0.8288 0.7509 0.5109; 0.6744 0.6679 0.7442; 0.8428 0.9246 0.7411", "Y": "0.1544 0.4070 0.2374; 0.9890 0.4918 0.9752; 0.1420 0.7595 0.0115; 0.1544 0.7589 0.4913; 0.3383 0.9916 0.0101; 0.5080 0.2570 0.0149; 0.3456 0.0018 0.4830; 0.3264 0.1622 0.7346; 0.5099 0.4130 0.7403; 0.3435 0.6757 0.2358; 0.3324 0.4902 0.4862; 0.3344 0.6743 0.7567; 0.6726 0.0000 0.9972; 0.8285 0.4078 0.2539; 0.8192 0.7590 0.9879; 0.6727 0.6685 0.2516", "N": "0.9987 0.0012 0.1861; 0.1655 0.2187 0.1838; 0.9897 0.1706 0.4351; 0.1303 0.4126 0.4474; 0.0008 0.0120 0.6865; 0.1365 0.2596 0.6842; 0.9997 0.1771 0.9363; 0.1866 0.4022 0.9492; 0.9883 0.5296 0.1851; 0.1474 0.7669 0.2350; 0.9707 0.6519 0.4498; 0.1432 0.9437 0.4384; 0.9953 0.4988 0.7081; 0.1416 0.7616 0.7079; 0.9865 0.6676 0.9179; 0.1486 0.9369 0.9322; 0.3420 0.0009 0.2378; 0.5069 0.2387 0.2305; 0.3261 0.2005 0.4502; 0.5354 0.4101 0.4450; 0.3345 0.9693 0.6992; 0.5221 0.2313 0.6702; 0.3269 0.1703 0.9455; 0.4913 0.4322 0.9459; 0.3524 0.4796 0.2038; 0.5156 0.7828 0.1696; 0.3581 0.6815 0.4535; 0.5379 0.9033 0.4409; 0.3113 0.4906 0.6951; 0.5268 0.7526 0.6847; 0.3353 0.6594 0.9844; 0.5074 0.8905 0.9181; 0.6780 0.0012 0.2151; 0.8329 0.2252 0.1764; 0.6786 0.1599 0.4465; 0.8319 0.4102 0.4683; 0.6748 0.9975 0.6884; 0.8330 0.2479 0.6900; 0.6784 0.1724 0.9177; 0.7982 0.4013 0.9306; 0.6475 0.4864 0.1758; 0.8520 0.7693 0.2015; 0.6748 0.6629 0.4614; 0.8432 0.9162 0.4503; 0.6916 0.5125 0.6876; 0.8327 0.7579 0.6964; 0.6444 0.6513 0.9293; 0.8578 0.9364 0.9201"}}, "run_times": ["one phase's search with PET-MAD, and its r²SCAN+rVV10 relaxations in our DFT code (96 atoms): 172 s on 4 vCPUs (AMD EPYC).", "one phase's search with PET-MAD, and its r²SCAN+rVV10 relaxations in our DFT code (96 atoms): 146 s on 8 vCPUs (AMD EPYC).", "one phase's r²SCAN+rVV10 relaxations in our DFT code as a clamped film, with starts and steps from PET-MAD (96 atoms): 167 s on 8 vCPUs (AMD EPYC).", "one route's r²SCAN+rVV10 relaxations and elastic bands in our DFT code, with starts and steps from PET-MAD (96 atoms): 752 s on 8 vCPUs (AMD EPYC 9755).", "r²SCAN+rVV10 single points in our DFT code, with a search for lower electronic states and Bader charges (96 atoms): 449 s on 8 vCPUs (AMD EPYC 9755).", "the phases, bands and saddle relaxed again in r²SCAN, in our DFT code, with steps from PET-MAD (96 atoms): 516 s on 8 vCPUs (AMD EPYC 9755).", "r²SCAN single points in our DFT code, with a search for lower electronic states (96 atoms): 204 s on 8 vCPUs (AMD EPYC 9755).", "the phases, bands and saddle relaxed again in PBEsol, in our DFT code, with steps from PET-MAD (96 atoms): 516 s on 8 vCPUs (AMD EPYC 9755).", "PBEsol single points in our DFT code, with a search for lower electronic states (96 atoms): 45 s on 8 vCPUs (AMD EPYC 9755).", "the phases, bands and saddle relaxed again in LDA, in our DFT code, with steps from PET-MAD (96 atoms): 872 s on 8 vCPUs (AMD EPYC 9755).", "LDA single points in our DFT code, with a search for lower electronic states (96 atoms): 58 s on 8 vCPUs (AMD EPYC 9755).", "HSE06 single points in our DFT code, with a search for lower electronic states (96 atoms): 25 s on one H100."]}